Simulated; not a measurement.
{"formula": "Mg2NiRh", "space_group": "Fm-3m", "property": "orbital make-up of the electronic states", "method": {"name": "r²SCAN, with Löwdin's projections of the states", "program": "our DFT code", "known_error": "In our tests on 61 crystals, our DFT code and VASP agreed within 0.05 eV on a centre and 1 point on a share nine times in ten, but another choice of orbitals often changes a share by 10 to 60% of itself, and typically moves a centre by 0.1 eV, or by 0.3 for an early metal's d and 0.7 for a metal's p."}, "notes": ["Our DFT code projects the states on free atoms' orbitals, made orthogonal by Löwdin's method, and our own script averages over energy, so counts and shares are approximate.", "A shell's centre is the mean energy of the middle 80% of its filled states, over all its element's atoms, and its marks are the means around their 10% and 90% points. Its count includes its share of the bonds, so a formally empty shell has one too.", "Energies are from the Fermi level, and states are counted down to −12 eV. A shell may have gaps between its marks, so its centre is a mean and needn't be a level. Weight in a distant band can pull a mark far out, and the centre too.", "Densities of states are of both spins, and are converged to about 5%, except beside narrow peaks and in dips. Those at the Fermi level are averaged over about 0.1 eV, so beside a steep edge they take in its tail.", "The rest of the states lies in shells that aren't named, such as most elements' outer s, or in no orbital, as between the atoms. Most metals' empty p shells aren't projected on, so their neighbours' counts and shares take in part of that weight."], "values": {"filled_shells": {"Ni 3d": {"electrons_per_atom": 9.1, "centre_eV": -1.24, "lower_mark_eV": -2.5, "upper_mark_eV": -0.6}, "Rh 4d": {"electrons_per_atom": 9.0, "centre_eV": -2.02, "lower_mark_eV": -3.4, "upper_mark_eV": -0.8}}, "states_at_the_fermi_level_per_eV_per_atom": 0.43, "mean_states_per_eV_per_atom_in_ranges_from_the_fermi_level": {"−1.5 to 0 eV": 1.75, "−0.3 to 0 eV": 0.5, "0 to 0.3 eV": 0.27, "0 to 1.5 eV": 0.32}, "shares_at_the_fermi_level_percent": {"Ni 3d": 37, "Rh 4d": 30, "the rest": 33}, "states_at_the_fermi_level_per_eV_per_atom_of_its_element": {"Ni 3d": 0.65, "Rh 4d": 0.51}}, "structure": {"cell": {"a": 6.099}, "sites": [["Mg", "8c", 0.25, 0.25, 0.25], ["Ni", "4a", 0, 0, 0], ["Rh", "4b", 0.5, 0.5, 0.5]], "relaxed_in": "r²SCAN", "starting_structure": "a calculated one from the Alexandria database"}, "ground_state": {"method": "r²SCAN", "program": "our DFT code", "energy_above_hull_meV_per_atom": 21, "magnetic_order": "none"}, "notes_on_the_results": {"notes": ["Within 1.5 eV of the Fermi level the density of states, per eV and atom and averaged over about 0.1 eV, is highest (3.84) at −1.00 eV. It stays above half of that from −1.28 to −0.68 eV. Within 1.5 eV of the Fermi level it is lowest (0.16) at +0.50 eV."]}, "run_times": {"this_property": ["Our DFT code, r²SCAN single point with density of states (4 atoms, 10×10×10 k-mesh, 19×19×19 k-mesh for the density of states): 12 s on 4 vCPUs (AMD EPYC)."]}}